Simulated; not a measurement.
{"formula": "CuF", "space_group": "F-43m", "property": "relaxed structure and ground state", "method": {"name": "LDA", "program": "dft", "in_general": "The crystal is relaxed with density functional theory in a plane-wave PAW code, using LDA, the local density approximation, with spin. DFT starts from a learned potential's guess (PET-MAD or PET-OMat) where that lies near the starting structure, and from the starting structure too where the guess goes far. A few collinear magnetic orders are tried wherever a moment survives, and the relaxation keeps the starting symmetry unless such an order lowers it. All this is at 0 K, for perfectly ordered crystals, without zero-point energy, spin–orbit coupling, a Hubbard U or long-range dispersion forces.", "caveats": ["Its PAW files were made for PBE, and in tests two programs' LDA formation energies typically differed by 0.01 eV per atom, and by 0.02 in oxides.", "This zinc-blende CuF rests on an early report, and its existence is doubted."]}, "values": {"volume_Å3_per_atom": 12.7, "density_g_per_cm3": 5.4, "formation_energy_eV_per_atom": -0.824, "band_gap_eV": 0.0, "magnetic_order": "none"}, "structure": {"cell": {"a": 4.666}, "sites": [["Cu", "4a", 0, 0, 0], ["F", "4c", 0.25, 0.25, 0.25]], "relaxed_in": "LDA", "starting_structure": "a calculated one from the Materials Project", "before_relaxation": {"space_group": "F-43m", "cell": {"a": 4.847}, "sites": [["Cu", "4a", 0, 0, 0], ["F", "4c", 0.25, 0.25, 0.25]]}}, "notes_on_the_results": {"notes": ["Relaxed CuF: space group F-43m, 2 atoms in the primitive cell, 12.70 Å³ per atom, 5.40 g/cm³", "Neighbours: Cu has 4 F at 2.02 Å [CuF₄ tetrahedron]. F has 4 Cu at 2.02 Å. The shortest Cu–Cu distance is 3.30 Å.", "Formation energy: −0.824 eV per atom, from fcc Cu (space group Fm-3m) and F₂ molecules.", "Magnetism: no moments. No lower state came from starting with parallel or opposed spins.", "Band gap (LDA): none, so it is a metal. The density of states at the Fermi level, averaged over about 0.1 eV, is 0.74 per eV per atom."]}, "run_times": {"this_calculation": ["The learned potential PET-MAD, first guess at the structure, which DFT may not use (2 atoms): 13 s on 4 vCPUs (Intel Xeon).", "LDA single point, 7 runs: from 1 s (2 atoms, 9×9×9 k-mesh, light settings) to 16 s (4 atoms, 512 k-points, spin-polarised, light settings) on 4 vCPUs, summing to 29 s.", "LDA relaxation, 2 runs (2 atoms): 25 s (15×15×15 k-mesh, 5 steps) and 31 s (20×20×20 k-mesh, 4 steps) on 4 vCPUs (Intel Xeon).", "LDA single point with band energies (2 atoms, 12×12×12 k-mesh, bands at 256 k-points): 2 s on 4 vCPUs (AMD EPYC).", "Together these used 6.7 vCPU-minutes."]}}